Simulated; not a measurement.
{"formula": "Hf3AuC", "space_group": "Pm-3m", "property": "Bader charges", "method": {"name": "r²SCAN, with Bader's analysis of the density", "program": "our DFT code", "known_error": "In our tests on over 100 crystals, our DFT code's and VASP's mean charges of an element differed by 0.01 e in the median, and by about 0.3 e at most, in perchlorates, where our DFT code's match a calculation with all the electrons."}, "notes": ["A Bader charge is not an oxidation state: in a salt it's usually smaller, and in an alloy it also counts how the atoms share the space.", "Our own script averages the atoms' charges, and gives any maximum of the density on a bond between two like atoms of a non-metal or metalloid to those atoms.", "Electrons between the atoms, as in an electride, count as an atom's unless the density has a maximum there.", "The values leave out spin–orbit coupling."], "caution": "The crystal's structure or ground state is in some doubt; see the notes after the results.", "structure": {"cell": {"a": 4.439}, "sites": [["Hf", "3c", 0, 0.5, 0.5], ["Au", "1a", 0, 0, 0], ["C", "1b", 0.5, 0.5, 0.5]], "relaxed_in": "r²SCAN", "starting_structure": "a calculated one from the Open Quantum Materials Database"}, "values": {"mean_charges_e": {"Hf": 1.63, "Au": -2.45, "C": -2.43}, "mean_basin_volumes_Å3": {"Hf": 14.2, "Au": 31.2, "C": 13.5}}, "ground_state": {"method": "r²SCAN", "program": "our DFT code", "energy_above_hull_meV_per_atom": 105, "magnetic_order": "none"}, "notes_on_the_results": {"notes": ["The remaining notes are on the crystal's structure and ground state.", "The crystal lies 105 meV per atom above another structure of this formula, one from OQMD in space group Cmcm."]}, "run_times": {"this_property": ["Our DFT code, r²SCAN single point with Bader charges (5 atoms, 11×11×11 k-mesh): 6 s on 4 vCPUs (AMD EPYC)."]}}